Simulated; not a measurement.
{"material": "VIr on diamond(001)", "family": "contacts to diamond", "design": {"semiconductor": "diamond", "face": "(001)", "contact": "VIr", "termination": null}, "name": "VIr on diamond(001)", "semiconductor": "diamond", "semiconductor_face": "(001)", "contact": "VIr", "contact_structure": "relaxed from COD 2310206", "contact_space_group": "Cmmm", "spin": "none, so any magnetic order is left out", "terminating_element": null, "segregated_element": null, "method": "Periodic cells of alternating semiconductor and contact, each with two interfaces and its own orientation of the contact, which takes the strain. The learned potential PET-MAD chose each cell's endings and arrangement. Our DFT code then relaxed all but the semiconductor's middle in r²SCAN (PAW, 480 eV). A barrier joins r²SCAN's Fermi level to the bulk's HSE06 band edges through the electrostatic potential in that middle, with spin–orbit coupling in the valence edge. It and the interface energy are means of the cell's two interfaces. The interface energy is against the bulk semiconductor and the strained contact, whose strain energy is the learned potential's, at the chemical potentials given, which are in the middle of any range that is left free, and against the pure element for any added atoms. That with no reservoir has each cell at the potentials that favour it least, of those that the two crystals allow. A relaxation has settled once its forces are under 0.12 eV/Å and the next step promises under 0.03 eV, or once they are under 0.35 eV/Å and two steps have gained under 0.03 eV.", "check_against_measurements": {"summary": "This method failed its comparison with measurements on such contacts. Against published hole barriers of 38 contacts on bare or terminated diamond, it was 0.62 eV off (root mean square), and 0.31 eV too high on average. The difference between two contacts or terminations was 0.66 eV off, which ties with the 0.67 eV of predicting none. Compounds and interface energies are unchecked. That comparison came before terminated faces were made to keep their order, and a rerun of most of those cases was no better. The calculated gap is 5.30 eV, against a measured 5.47 (as quoted by Baumann and Nemanich, Journal of Applied Physics 83, 2072, 1998). So these values are this method's, and aren't known to be a real contact's.", "properties": {}}, "notes": ["with one cell, the barrier is that of the arrangement found, and another search could give a different one", "every interface is clean and at 0 K; the search lets the outer 3 to 4 Å of each crystal mix, which for a reactive metal can take up most or all of the contact, as that may be only 11 Å thick", "the search is short and can miss the lowest arrangement, and the barriers have no image lowering or band bending", "the k-mesh is shifted to leave out the zone's centre, so states at a band's very edge aren't sampled; a negative barrier means that the Fermi level lies in the band, and its size is rough", "VASP supplied the band edges' small steps from the k-mesh to the true extrema, and the spin–orbit shift"], "electron_barrier_eV": 3.91, "hole_barrier_eV": 1.39, "hse06_band_gap_eV": 5.3, "interface_energy_J_per_m2": 4.12, "interface_energy_with_no_reservoir_J_per_m2": 4.73, "values_are": "means over the cells", "cells_without_a_result": 0, "barrier_standard_error_eV": 0.14, "barrier_standard_error_is": "from the 0.14 eV by which such a contact's cells usually scatter", "chemical_potentials_against_the_elements_eV": {"C": 0.0, "V": -0.61, "Ir": -0.61}, "cells": [{"contact_face": "(010)", "contact_strains_percent": [0.1, -2.0], "area_angstrom2": 31.7, "formula": "C91Ir16V20", "electron_barrier_eV": 3.91, "hole_barrier_eV": 1.39, "interface_energy_J_per_m2": 4.12, "rough_electron_barriers_at_the_semiconductors_upper_and_lower_faces_from_the_field_in_its_middle_eV": [3.84, 3.98], "k_mesh": [6, 6, 1], "largest_force_eV_per_angstrom": 0.279, "relaxation_settled": true, "thickest_mixed_layer_angstrom": 0.0, "contact_atoms": 36, "contact_atoms_over_3.6_angstrom_from_the_semiconductors": 20, "structure_from_the_learned_potential": {"lattice_angstrom": [[2.518, 5.035, 0.0], [-5.035, 2.518, 0.0], [-0.438, -1.6, 32.215]], "species": ["Ir", "Ir", "Ir", "Ir", "V", "V", "V", "V", "C", "C", "C", "C", "C", "C", "C", "C", "C", "C", "C", "C", "C", "C", "C", "C", "C", "C", "C", "C", "C", "C", "C", "C", "C", "C", "C", "C", "C", "C", "C", "C", "C", "C", "C", "C", "C", "C", "C", "C", "C", "C", "C", "C", "C", "C", "C", "C", "C", "C", "C", "C", "C", "C", "C", "C", "C", "C", "C", "C", "C", "C", "C", "C", "C", "C", "C", "C", "C", "C", "C", "C", "C", "C", "C", "C", "C", "C", "C", "C", "C", "C", "C", "C", "C", "C", "C", "C", "C", "C", "C", "V", "V", "V", "V", "Ir", "Ir", "Ir", "Ir", "V", "V", "V", "V", "Ir", "Ir", "Ir", "Ir", "V", "V", "V", "V", "Ir", "Ir", "Ir", "Ir", "V", "V", "V", "V"], "cartesian_positions_angstrom": [[-0.858, 5.018, -11.226], [-2.165, 2.483, -11.204], [1.626, 3.808, -10.859], [0.304, 1.216, -10.833], [-2.562, 4.424, -9.339], [0.626, 5.574, -9.128], [-0.319, 2.946, -9.08], [-4.074, 2.145, -8.908], [-2.19, 2.494, -8.429], [-1.21, 5.102, -7.995], [-3.773, 4.996, -7.92], [-2.495, 5.023, -7.135], [-0.036, 5.074, -7.128], [-4.928, 2.505, -7.118], [0.103, 2.532, -7.101], [-2.652, 2.508, -7.074], [-0.002, 1.251, -6.268], [0.016, 3.795, -6.255], [-2.516, 6.315, -6.235], [-2.531, 3.769, -6.23], [-0.015, 6.299, -6.222], [-1.256, 1.265, -5.354], [-1.254, 3.765, -5.349], [1.256, 3.794, -5.342], [-3.776, 3.784, -5.327], [-1.261, 6.283, -5.316], [1.26, 5.046, -4.456], [-1.253, 2.516, -4.456], [-1.264, 5.025, -4.447], [1.257, 2.525, -4.454], [-3.778, 2.522, -4.443], [0.0, 5.036, -3.561], [-2.518, 2.518, -3.561], [-2.518, 5.036, -3.561], [0.0, 0.0, -3.561], [0.0, 2.518, -3.561], [0.0, 6.294, -2.67], [-2.518, 3.777, -2.67], [-2.518, 6.294, -2.67], [0.0, 1.259, -2.67], [0.0, 3.777, -2.67], [1.259, 3.777, -1.78], [-1.259, 1.259, -1.78], [-1.259, 3.777, -1.78], [-1.259, 6.294, -1.78], [-3.777, 3.777, -1.78], [1.259, 5.036, -0.89], [-1.259, 2.518, -0.89], [-1.259, 5.036, -0.89], [-3.777, 2.518, -0.89], [1.259, 2.518, -0.89], [-2.518, 5.036, 0.0], [0.0, 0.0, 0.0], [0.0, 2.518, 0.0], [0.0, 5.036, 0.0], [-2.518, 2.518, 0.0], [-2.518, 6.294, 0.89], [0.0, 1.259, 0.89], [0.0, 3.777, 0.89], [-2.518, 1.259, 0.89], [-2.518, 3.777, 0.89], [-1.259, 3.777, 1.78], [-1.259, 6.294, 1.78], [-3.777, 3.777, 1.78], [1.259, 3.777, 1.78], [-1.259, 1.259, 1.78], [-1.259, 5.036, 2.67], [-3.777, 2.518, 2.67], [1.259, 2.518, 2.67], [1.259, 5.036, 2.67], [-1.259, 2.518, 2.67], [0.0, 2.518, 3.561], [0.0, 5.036, 3.561], [-2.518, 2.518, 3.561], [-2.518, 5.036, 3.561], [0.0, 0.0, 3.561], [-0.004, 1.263, 4.444], [0.002, 3.772, 4.455], [-2.532, 1.264, 4.447], [-2.517, 3.779, 4.45], [-2.526, 6.289, 4.456], [-1.27, 1.264, 5.319], [-3.78, 3.784, 5.329], [-1.25, 3.775, 5.334], [-1.278, 6.298, 5.343], [1.258, 3.778, 5.353], [1.256, 5.052, 6.226], [-1.245, 5.026, 6.23], [-3.802, 2.536, 6.238], [-1.238, 2.517, 6.238], [1.245, 2.526, 6.275], [-2.492, 4.933, 7.084], [-0.027, 0.134, 7.094], [0.017, 5.064, 7.106], [-2.54, 2.496, 7.118], [-0.013, 2.43, 7.135], [-2.512, 3.772, 7.896], [0.042, 6.241, 7.986], [-2.592, 7.198, 8.452], [-0.485, 1.552, 8.91], [0.41, 4.258, 9.03], [-2.049, 5.313, 9.069], [-3.078, 2.6, 9.318], [-3.882, 4.723, 10.785], [-2.644, 7.2, 10.865], [-1.322, 3.403, 11.063], [-0.091, 5.884, 11.166], [-3.411, 2.902, 12.642], [-2.144, 5.377, 12.652], [-0.538, 1.442, 12.67], [0.743, 3.93, 12.695], [-1.339, 3.412, 14.179], [-0.081, 5.934, 14.174], [-3.852, 4.666, 14.588], [-2.592, 7.188, 14.586], [-0.912, 1.623, 16.084], [0.347, 4.143, 16.089], [-3.013, 2.676, 16.086], [-1.761, 5.198, 16.093], [-3.856, 4.664, 17.585], [-2.589, 7.194, 17.585], [-1.342, 3.406, 17.995], [-0.075, 5.935, 17.992], [-3.436, 2.865, 19.542], [-2.152, 5.374, 19.498], [-0.528, 1.445, 19.533], [0.762, 3.954, 19.474]]}, "structure_relaxed_in_r2scan": {"lattice_angstrom": [[2.518, 5.035, 0.0], [-5.035, 2.518, 0.0], [-0.507, -1.547, 32.07]], "species": ["Ir", "Ir", "Ir", "Ir", "V", "V", "V", "V", "C", "C", "C", "C", "C", "C", "C", "C", "C", "C", "C", "C", "C", "C", "C", "C", "C", "C", "C", "C", "C", "C", "C", "C", "C", "C", "C", "C", "C", "C", "C", "C", "C", "C", "C", "C", "C", "C", "C", "C", "C", "C", "C", "C", "C", "C", "C", "C", "C", "C", "C", "C", "C", "C", "C", "C", "C", "C", "C", "C", "C", "C", "C", "C", "C", "C", "C", "C", "C", "C", "C", "C", "C", "C", "C", "C", "C", "C", "C", "C", "C", "C", "C", "C", "C", "C", "C", "C", "C", "C", "C", "V", "V", "V", "V", "Ir", "Ir", "Ir", "Ir", "V", "V", "V", "V", "Ir", "Ir", "Ir", "Ir", "V", "V", "V", "V", "Ir", "Ir", "Ir", "Ir", "V", "V", "V", "V"], "cartesian_positions_angstrom": [[-0.818, 4.94, -11.178], [-2.137, 2.413, -11.183], [1.675, 3.742, -10.773], [0.339, 1.146, -10.77], [-2.531, 4.388, -9.336], [0.702, 5.444, -9.042], [-0.334, 2.889, -9.12], [-4.028, 2.118, -8.892], [-2.162, 2.427, -8.395], [-1.175, 5.053, -8.01], [-3.76, 5.026, -7.942], [-2.485, 5.016, -7.142], [-0.013, 5.061, -7.096], [-4.907, 2.517, -7.126], [0.102, 2.543, -7.117], [-2.633, 2.499, -7.056], [0.003, 1.259, -6.275], [0.016, 3.789, -6.245], [-2.505, 6.312, -6.25], [-2.536, 3.764, -6.233], [-0.017, 6.292, -6.221], [-1.256, 1.259, -5.357], [-1.255, 3.763, -5.347], [1.264, 3.787, -5.347], [-3.778, 3.783, -5.328], [-1.257, 6.281, -5.323], [1.266, 5.04, -4.457], [-1.254, 2.511, -4.458], [-1.265, 5.027, -4.448], [1.258, 2.523, -4.453], [-3.783, 2.514, -4.447], [0.0, 5.036, -3.561], [-2.518, 2.518, -3.561], [-2.518, 5.036, -3.561], [0.0, 0.0, -3.561], [0.0, 2.518, -3.561], [0.0, 6.294, -2.67], [-2.518, 3.777, -2.67], [-2.518, 6.294, -2.67], [0.0, 1.259, -2.67], [0.0, 3.777, -2.67], [1.259, 3.777, -1.78], [-1.259, 1.259, -1.78], [-1.259, 3.777, -1.78], [-1.259, 6.294, -1.78], [-3.777, 3.777, -1.78], [1.259, 5.036, -0.89], [-1.259, 2.518, -0.89], [-1.259, 5.036, -0.89], [-3.777, 2.518, -0.89], [1.259, 2.518, -0.89], [-2.518, 5.036, 0.0], [0.0, 0.0, 0.0], [0.0, 2.518, 0.0], [0.0, 5.036, 0.0], [-2.518, 2.518, 0.0], [-2.518, 6.294, 0.89], [0.0, 1.259, 0.89], [0.0, 3.777, 0.89], [-2.518, 1.259, 0.89], [-2.518, 3.777, 0.89], [-1.259, 3.777, 1.78], [-1.259, 6.294, 1.78], [-3.777, 3.777, 1.78], [1.259, 3.777, 1.78], [-1.259, 1.259, 1.78], [-1.259, 5.036, 2.67], [-3.777, 2.518, 2.67], [1.259, 2.518, 2.67], [1.259, 5.036, 2.67], [-1.259, 2.518, 2.67], [0.0, 2.518, 3.561], [0.0, 5.036, 3.561], [-2.518, 2.518, 3.561], [-2.518, 5.036, 3.561], [0.0, 0.0, 3.561], [-0.008, 1.26, 4.45], [0.006, 3.771, 4.455], [-2.527, 1.266, 4.452], [-2.518, 3.776, 4.453], [-2.52, 6.293, 4.455], [-1.266, 1.258, 5.33], [-3.781, 3.775, 5.336], [-1.249, 3.771, 5.333], [-1.275, 6.296, 5.346], [1.265, 3.77, 5.354], [1.256, 5.042, 6.234], [-1.249, 5.027, 6.217], [-3.803, 2.53, 6.258], [-1.238, 2.509, 6.244], [1.257, 2.516, 6.276], [-2.486, 4.937, 7.089], [-0.032, 0.098, 7.115], [0.007, 5.061, 7.075], [-2.531, 2.483, 7.129], [0.001, 2.45, 7.133], [-2.451, 3.764, 7.901], [0.013, 6.223, 8.005], [-2.629, 7.248, 8.497], [-0.456, 1.573, 8.883], [0.197, 4.278, 8.966], [-2.102, 5.277, 9.091], [-3.028, 2.588, 9.359], [-3.949, 4.722, 10.766], [-2.702, 7.197, 10.734], [-1.37, 3.403, 11.029], [-0.139, 5.872, 11.172], [-3.481, 2.875, 12.601], [-2.166, 5.365, 12.634], [-0.557, 1.407, 12.614], [0.77, 3.911, 12.653], [-1.368, 3.391, 14.086], [-0.105, 5.914, 14.125], [-3.886, 4.649, 14.549], [-2.622, 7.171, 14.528], [-0.948, 1.608, 16.024], [0.302, 4.13, 16.019], [-3.024, 2.65, 16.016], [-1.779, 5.172, 16.017], [-3.884, 4.645, 17.512], [-2.617, 7.169, 17.492], [-1.369, 3.389, 17.921], [-0.106, 5.909, 17.934], [-3.477, 2.856, 19.43], [-2.193, 5.366, 19.41], [-0.558, 1.411, 19.443], [0.753, 3.913, 19.378]]}}], "notes_on_the_results": {"notes": ["the search could add or remove atoms at the chemical potentials given, as if from a reservoir, and the interface energy includes what that gained; had the two crystals been their only source, with pure elements left over, the same cells would give 4.73 J/m², or less if those elements reacted in turn"]}, "run_times": ["structure search with the learned potential PET-MAD, 2 runs (127 to 147 atoms): 783 to 955 s each on 16 vCPUs (AMD EPYC).", "r²SCAN relaxation in our DFT code (127 atoms): 188 s on 16 vCPUs (Intel Xeon).", "r²SCAN single point in our DFT code (127 atoms): 770 s on 16 vCPUs (Intel Xeon)."]}